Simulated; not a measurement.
{"formula": "Sr2MgIr4Sn3", "space_group": "P-4m2", "property": "Bader charges", "method": {"name": "r²SCAN, with Bader's analysis of the density", "program": "our DFT code", "known_error": "In our tests on over 100 crystals, our DFT code's and VASP's mean charges of an element differed by 0.01 e in the median, and by about 0.3 e at most, in perchlorates, where our DFT code's match a calculation with all the electrons."}, "notes": ["Sites are numbered by element in the order of the structure's list, and are given only where an element's atoms differ by 0.05 e or more.", "A Bader charge is not an oxidation state: in a salt it's usually smaller, and in an alloy it also counts how the atoms share the space.", "Our own script averages the atoms' charges, and gives any maximum of the density on a bond between two like atoms of a non-metal or metalloid to those atoms.", "Electrons between the atoms, as in an electride, count as an atom's unless the density has a maximum there.", "The values leave out spin–orbit coupling."], "values": {"mean_charges_e": {"Sr": 1.42, "Mg": 1.55, "Ir": -1.42, "Sn": 0.43}, "charges_of_unlike_sites_e": {"Ir1": -0.98, "Ir2": -0.99, "Ir3": -1.86, "Sn1": 0.32, "Sn2": 0.48}, "mean_basin_volumes_Å3": {"Sr": 18.4, "Mg": 6.2, "Ir": 28.3, "Sn": 20.6}}, "structure": {"cell": {"a": 4.417, "c": 11.161}, "sites": [["Sr", "2g", 0, 0.5, 0.2528], ["Mg", "1a", 0, 0, 0], ["Ir", "1c", 0.5, 0.5, 0.5], ["Ir", "1d", 0, 0, 0.5], ["Ir", "2g", 0, 0.5, 0.8651], ["Sn", "1b", 0.5, 0.5, 0], ["Sn", "2g", 0, 0.5, 0.6279]], "relaxed_in": "r²SCAN", "starting_structure": "a calculated one from the Alexandria database"}, "ground_state": {"method": "r²SCAN", "program": "our DFT code", "energy_above_hull_meV_per_atom": 25, "magnetic_order": "none"}, "run_times": {"this_property": ["Our DFT code, r²SCAN single point with Bader charges (10 atoms, 384 k-points): 38 s on 4 vCPUs (AMD EPYC)."]}}